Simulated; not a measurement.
{"formula": "AgCl", "space_group": "Fm-3m", "property": "refractive index and optical absorption", "method": {"name": "r²SCAN by independent particles, moved to HSE06's gap, without excitons, local fields, phonons or spin–orbit coupling", "program": "our DFT code", "known_error": "In our tests on 54 crystals with direct gaps over 1.2 eV, it missed the refractive index measured below the gap by 3% on average, while Abbe numbers were about a quarter too high, and absorption near the edge was often only half the measured."}, "notes": ["The onsets share the error of HSE06's gap. In our tests on 80 compounds of Cu or Ag, HSE06 missed the measured gap by 0.35 eV on average, and was usually too narrow.", "Coordinates of k are in the reciprocal axes of the conventional cell.", "The remaining notes are on the crystal's structure and ground state.", "r²SCAN puts Cu's and Ag's filled d levels too high, so such a compound's gap is typically 1 to 2 eV too narrow, and can close."], "caution": "Some of these results are doubtful; see the notes after them.", "values": {"refractive_index_at_long_wavelengths": 2.07, "electronic_permittivity": 4.28, "refractive_index_at_589_nm": 2.13, "abbe_number": null, "onset_of_direct_absorption_at_1_per_μm_eV": 4.53, "onset_above_band_gap_eV": 2.12, "onset_of_direct_absorption_at_10_per_μm_eV": 4.55, "direct_absorption_at_589_nm_per_μm": 0, "efficiency_of_an_ideal_solar_cell_0.5_μm_thick_by_direct_absorption_percent": 0.0}, "measured": ["The measured electronic permittivity is 4 (quoted by Lorin et al., arXiv:2009.08699, 2020).", "The measured refractive index is 1.978, for light of 10.5 μm, at 23.9 °C (quoted by Ballard et al., University of Michigan Report 2389-11-S, 1959).", "An index that is measured with visible or near-infrared light lies above its long-wavelength limit, and the more so the nearer the light is to the gap.", "Measured: electronic permittivity 4 (NaCl type, infrared reflectivity oscillator fit).", "Measured: electronic permittivity 3.97 (low temperature).", "Measured: electronic permittivity 3.9.", "Measured: refractive index 1.9803 (at 10000 nm, 297.05 K).", "Measured: refractive index 2.", "Measured: refractive index 1.98 (approximate, over main infrared transmission range)."], "structure": {"cell": {"a": 5.545}, "sites": [["Ag", "4a", 0, 0, 0], ["Cl", "4b", 0.5, 0.5, 0.5]], "relaxed_in": "r²SCAN", "starting_structure": "a calculated one from the Materials Project"}, "ground_state": {"method": "r²SCAN", "program": "our DFT code", "energy_above_hull_meV_per_atom": 0, "magnetic_order": "none"}, "notes_on_the_results": {"notes": ["Every transition is moved up by 0.97 eV, which makes the least direct gap 4.53 eV, as in HSE06. The band gap in HSE06 is 2.41 eV, and without phonons nothing is absorbed between the two.", "The transition across r²SCAN's least direct gap, at a point near k = (0.11, 0.11, 0), is allowed: its Kane energy 2|p|²/m is 2.32 eV, as a mean over polarisations.", "Up to 12 eV, the mean ε₂, smoothed by 0.1 eV, has peaks of 7.0 at 6.2 eV, 4.1 at 7.8 eV, 5.6 at 10.0 eV and 5.0 at 11.6 eV.", "The index rises by 0.0442 from 656 to 486 nm, for an Abbe number of 25.5, which doesn't count, since with phonons the crystal would absorb some of that light across its indirect gap.", "Sunlight (AM1.5G) offers 7.4 mA/cm² above the band gap of 2.41 eV, of which a film 500 nm thick on a mirror, with no reflection at its front, absorbs 0.0 by direct transitions. With only the radiative loss of a perfect absorber with that gap, a film's efficiency would be 0.0%. With so indirect a gap a real film also absorbs with a phonon's help, as silicon does, and could be far more efficient.", "Spin–orbit coupling, which is left out, narrows the band gap by 0.05 eV, and may move the onsets by as much.", "The remaining notes are on the crystal's structure and ground state.", "The crystal's relaxation began in space group P2_1/m with 4 atoms in the primitive cell, and ended within 0.03 Å of the higher symmetry of space group Fm-3m.", "Only estimates put some other structures of this formula higher, so one may still be lower. They rest partly on a stored DFT result in VASP's r²SCAN+rVV10, shifted by a fit to the scale of our DFT code's r²SCAN, and partly on structures that a learned potential relaxed, and DFT didn't."]}, "run_times": {"this_property": ["Our DFT code, HSE06 single point with band energies (2 atoms, 7×7×7 k-mesh, bands at 2 k-points): 8 s on 16 vCPUs (AMD EPYC).", "Our DFT code, r²SCAN single point with independent-particle optics (2 atoms, 7×7×7 k-mesh, 22 bands, k·p interpolation between the k-points): 8 s on 4 vCPUs (AMD EPYC).", "Our DFT code, r²SCAN single point with independent-particle optics (2 atoms, 7×7×7 k-mesh, 1 k-point for the optics, 6 empty bands): 2 s on 4 vCPUs (AMD EPYC).", "Together these used 2.8 vCPU-minutes."]}}